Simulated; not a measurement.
{"title": "Diffusion of Cu through TaSi₂, by Ta vacancies", "series": ["Cu in silicides, on a metal's site", "Guests in TaSi₂, on the Ta site"], "method": "Plane-wave PAW DFT in our DFT code, in a neutral periodic cell of the ideal crystal, of fixed size, at 0 K, with no zero-point energy or spin–orbit coupling. The learned potentials PET-MAD-S 1.6 and PET-OMat-S 1.0 proposed starting structures, and give none of the values. r²SCAN relaxed them with quicker settings: a 2×2×2 k-mesh, a smearing of 0.2 eV, coarser grids, larger cores for a host's late metals, and plane waves that fade out around 390 eV. r²SCAN's energies are single points at those structures, on a 5×5×5 mesh (interpolated from a coarser one) with that cutoff at 450 eV and a search for lower electronic and magnetic states, and are extrapolated from a smearing of 0.1 eV to none. PBEsol, RPBE and optB86b-vdW gave single points on the coarse mesh, with spin only where r²SCAN has moments and with those structures stretched to each one's own lattice, and take r²SCAN's correction for the mesh. Tantalum has 13 valence electrons.", "search": "As the barrier was high, each potential led a search of its own. In the one that is kept, the potential found 25 forms and tried 134 paths between them. Over both, r²SCAN made 48 relaxations, screened the saddles that could matter by single points, and made 53 climbing-image elastic bands, from bent starts. No saddle's vibrations were calculated. The search allows one vacancy, within 5.9 Å of the guest, and at most one host atom on a wrong site, so it leaves out clusters of vacancies. This is diffusion through the perfect lattice, while in a real film grain boundaries are often much faster.", "definitions": "The migration barrier is the highest saddle of the lowest path found on which the guest can travel without end, over the defect's lowest form. The pair has to travel as a whole, so the vacancy must also get round the guest, or leave it and come back. A binding energy is positive where the two attract. The activation energies are the highest saddle over the lone guest on its site, with and without the cost of making the vacancy, and hold at low temperature while few guests are paired. But where a vacancy costs less than the binding energy, most guests on these sites are paired in equilibrium, so the one with equilibrium vacancies counts from the pair, and equals the migration barrier. Clusters aren't allowed for. A guest that prefers another sort of site has to pay that difference too. A removed host atom goes to a reservoir at either of two limits. Each is where the host meets that pure element (body-centred cubic Ta; diamond-cubic Si) or, if that comes first, where the other element's vacancies cost nothing. Each method has its own limits, which are named as in r²SCAN. These are outer bounds, which ignore antisites, the host's other compounds and any that the guest would form. A relaxation volume is by how much the defect would swell the crystal at a fixed shape (which the bulk modulus also assumes), and directions are on the conventional cell's three axes.", "known_errors": "Against measurements, the main method's activation energies with equilibrium vacancies, taken at a pure element's chemical potential or midway between the two and not at these records' narrower limits, were 51% off on average (2.25 eV, and at worst 101% too high, for Mo in MoSi₂) for 10 cases in TiC, ZrC, NbC, NiAl, MoSi₂, TiSi₂, CoSi₂ and TiN, and 9 were too high. That misses our mark for the values. The other functionals erred alike. The cell's size and the search's limits explain a part. The rest, which wasn't tested, is probably that real samples are off stoichiometry, and diffuse by clusters of defects or along boundaries. So diffusion in a real film may be many decades faster. The barrier wasn't checked apart from the other terms. In tests, a final mesh 1.6 times as dense moved 9 barriers by 0.01 eV on average (0.4% of their size, and 0.03 eV at most), and 21 vacancies' formation energies by 0.03 eV on average (1.4% of their size, and 0.13 eV at most). Cells of twice the size moved 14 barriers by 0.09 eV on average (3.0% of their size, and 0.39 eV at most), and 12 vacancies' formation energies by 0.07 eV on average (2.3% of their size, and 0.29 eV at most). VASP in our DFT code's place moved 7 barriers by 0.01 eV on average (0.3% of their size, and 0.02 eV at most), and 4 vacancies' formation energies by 0.01 eV on average (0.3% of their size, and 0.02 eV at most). The search can miss a lower path or form. Of 53 routes that a test searched again, twice as hard and with other potentials, 4 ended with a saddle or a resting form over 0.1 eV lower, and 2 with one that much higher, by up to 23% of the barrier. Binding energies are less sure in proportion. The denser mesh moved 7 of them by 0.03 eV on average (9% of their size, and 0.06 eV at most), and the larger cells moved 10 by 0.04 eV (10%, and 0.14 eV at most).", "host": {"name": "TaSi₂", "structure": "CrSi₂ type", "space_group": "P6_222 (180)", "r²SCAN lattice constants, Å": [4.777, 4.777, 6.556], "r²SCAN bulk modulus, GPa": 196, "supercell": "162 sites, at least 13.11 Å from their images", "formation energy, eV per atom": {"r²SCAN": -0.46, "PBEsol": -0.58, "RPBE": -0.44, "optB86b-vdW": -0.45}, "r²SCAN mean Bader charges, e": {"Ta": 0.94, "Si": -0.47}, "r²SCAN chemical potentials, in eV from the pure elements'": {"Ta-rich": {"Ta": 0.0, "Si": -0.69}, "Si-rich": {"Ta": -1.38, "Si": 0.0}}}, "values": {"migration barrier, eV": {"r²SCAN": 5.09, "PBEsol": 5.0, "RPBE": 4.76, "optB86b-vdW": 4.79}, "vacancy's formation energy, eV": {"against pure Ta": {"r²SCAN": 3.39, "PBEsol": 3.29, "RPBE": 2.99, "optB86b-vdW": 3.09}, "Ta-rich": {"r²SCAN": 3.39, "PBEsol": 3.29, "RPBE": 2.99, "optB86b-vdW": 3.09}, "Si-rich": {"r²SCAN": 2.02, "PBEsol": 1.54, "RPBE": 1.66, "optB86b-vdW": 1.73}}, "activation energy with equilibrium vacancies, eV": {"Ta-rich": {"r²SCAN": 8.35, "PBEsol": 8.18, "RPBE": 7.64, "optB86b-vdW": 7.76}, "Si-rich": {"r²SCAN": 6.97, "PBEsol": 6.44, "RPBE": 6.3, "optB86b-vdW": 6.4}}, "binding energy of the lowest pair, eV": {"r²SCAN": 0.13, "PBEsol": 0.1, "RPBE": 0.11, "optB86b-vdW": 0.11}, "activation energy at a fixed concentration of vacancies, eV": {"r²SCAN": 4.96, "PBEsol": 4.89, "RPBE": 4.65, "optB86b-vdW": 4.67}, "r²SCAN binding energy of a pair 4.78 Å apart, partly with the quicker settings, eV": -0.01, "the path's highest hop that moves the guest": {"in which": "the guest moves 3.21 Å", "its top over the lowest pair, eV": {"r²SCAN": 3.66, "PBEsol": 3.71, "RPBE": 3.53, "optB86b-vdW": 3.52}}, "directions": "That barrier is for travel in all three dimensions.", "agreement": "r²SCAN, PBEsol, RPBE and optB86b-vdW put the migration barrier from 4.76 to 5.09 eV, a spread of 6% of r²SCAN's value."}, "rates": {"about": "Each is log₁₀ of a rate in s⁻¹, as ν exp(−E/kT) with that functional's energy. ν is 3.6 THz, the frequency in a sine-shaped well of the limiting hop's r²SCAN height, length and mass. That leaves out the entropy and the number of equivalent hops, which can add two or more decades, and an error of 0.1 eV is 0.75 decades at 400 °C.", "one pair's passages over the highest saddle": {"100 °C": {"r²SCAN": -56.2, "PBEsol": -55.0, "RPBE": -51.7, "optB86b-vdW": -52.1}, "400 °C": {"r²SCAN": -25.6, "PBEsol": -24.9, "RPBE": -23.1, "optB86b-vdW": -23.3}, "800 °C": {"r²SCAN": -11.4, "PBEsol": -10.9, "RPBE": -9.8, "optB86b-vdW": -9.9}}}, "the lowest form, in r²SCAN": {"form": "The guest is on a site of Ta, 0.52 Å from its centre. Empty site: Ta (5.0 Å from the guest).", "guest's nearest atoms' distances, Å": {"Si": [2.43, 2.46, 2.49, 2.5, 2.55, 2.65, 2.76, 2.96], "Ta": [2.92, 2.99]}, "guest's Bader charge, e": -0.02, "guest's Bader volume, Å³": 12.0, "guest's moment, μB": 0.0, "relaxation volume, Å³": -5.0, "atoms around the guest (x y z from it, Å)": "Si -0.03 -2.43 -0.04; Si -1.21 -0.11 2.13; Si 1.11 -0.10 -2.22; Si 2.36 -0.81 -0.02; Si -2.42 -0.82 -0.05; Si 1.10 1.17 2.11; Si -1.22 1.23 -2.16; Ta 1.17 -1.57 2.16; Si 2.33 1.82 -0.06; Ta -1.23 -1.55 -2.24; Si -2.49 1.97 -0.18; Si -0.04 3.35 -0.05"}, "the highest saddle, in r²SCAN": {"on a hop in which": "an atom of Ta moves 3.28 Å", "guest's nearest atoms' distances, Å": {"Si": [2.24, 2.29, 2.42, 2.42, 2.49, 2.63], "Ta": [2.65]}, "guest's Bader charge, e": -0.36, "guest's Bader volume, Å³": 12.2, "guest's moment, μB": 0.0, "relaxation volume, Å³": 4.6, "atoms around the guest (x y z from it, Å)": "Si -0.69 1.12 -1.81; Si -1.35 -0.07 1.85; Si -0.07 -2.38 -0.40; Si 1.13 1.23 1.76; Si 2.34 -0.76 -0.39; Si -2.47 -0.80 -0.43; Ta 1.15 -1.55 1.81; Si 1.19 -0.04 -2.67; Si 2.33 1.87 -0.45; Ta -1.24 -1.42 -2.62; Si -2.61 2.06 -0.51; Ta -1.26 2.63 1.74; Si -0.04 3.46 -0.42"}, "path": {"about": "Energies here are r²SCAN's with the quicker settings, over form A, which is the lowest with the final ones. These hops can be repeated without end, and each round advances the guest by 2.39 Å along [0 1 0] on average.", "forms": {"A": {"energy, eV": 0.0, "form": "The guest is on a site of Ta, 0.52 Å from its centre. Empty site: Ta (5.0 Å from the guest)."}, "B": {"energy, eV": 0.14, "form": "The guest is on a site of Ta, 0.49 Å from its centre. Empty site: Ta (5.2 Å from the guest)."}, "C": {"energy, eV": 0.18, "form": "The guest is on a site of Ta, 0.55 Å from its centre. Empty site: Ta (4.3 Å from the guest)."}, "D": {"energy, eV": 2.13, "form": "The guest lies off the sites, 1.61 Å from the nearest. Empty sites: Ta (2.5 Å from the guest), Ta (2.5 Å from the guest)."}, "E": {"energy, eV": 0.27, "form": "The guest is on a site of Ta, 0.42 Å from its centre. Empty site: Ta (4.6 Å from the guest)."}, "F": {"energy, eV": 2.55, "form": "The guest lies off the sites, 1.7 Å from the nearest. Empty sites: Ta (2.4 Å from the guest), Ta (3.4 Å from the guest)."}}, "hops": [{"from": "A", "to": "B", "in which": "an atom of Ta moves 3.29 Å", "top, eV": 5.09}, {"from": "B", "to": "C", "in which": "the guest moves 1.04 Å", "top, eV": 0.21}, {"from": "C", "to": "D", "in which": "the guest moves 2.07 Å", "top, eV": 2.13}, {"from": "D", "to": "C", "in which": "the guest moves 2.07 Å", "top, eV": 2.13}, {"from": "C", "to": "B", "in which": "the guest moves 1.04 Å", "top, eV": 0.21}, {"from": "B", "to": "A", "in which": "an atom of Ta moves 3.29 Å", "top, eV": 5.09}, {"from": "A", "to": "E", "in which": "an atom of Ta moves 3.28 Å", "top, eV": 5.13}, {"from": "E", "to": "F", "in which": "the guest moves 3.21 Å", "top, eV": 3.7}, {"from": "F", "to": "E", "in which": "the guest moves 2.01 Å", "top, eV": 2.56}, {"from": "E", "to": "A", "in which": "an atom of Ta moves 3.28 Å", "top, eV": 5.13}]}, "run_times": ["r²SCAN relaxation of the perfect supercell, in our DFT code (162 atoms): 145 s on 16 vCPUs (AMD EPYC).", "r²SCAN single points at the full cutoff, on the fine mesh with a search for lower electronic states, and on the coarse mesh, in our DFT code, 3 runs (161 to 162 atoms): 478 to 621 s each on 32 vCPUs (AMD EPYC).", "single points in PBEsol, RPBE, optB86b-vdW, in our DFT code, 3 runs (161 to 162 atoms): 154 to 229 s each on 8 vCPUs (AMD EPYC).", "relaxations of a reference crystal or molecule in each functional, in our DFT code, 8 runs (1 to 9 atoms): 5 to 46 s each on 8 vCPUs (AMD EPYC).", "a search for forms and paths with the learned potential PET-OMat-S 1.0, which only proposes structures (161 atoms): 1,550 s on 8 vCPUs (Intel Xeon).", "a stretch of the search for the lowest path, which is many r²SCAN relaxations and elastic bands, in our DFT code, 6 runs (161 atoms): 2,412 to 3,287 s each on 16 vCPUs (AMD EPYC).", "a search for forms and paths with the learned potential PET-MAD-S 1.6, which only proposes structures (161 atoms): 3,084 s on 8 vCPUs (Intel Xeon).", "a stretch of the search for the lowest path, which is many r²SCAN relaxations and elastic bands, in our DFT code (161 atoms): 1,229 s on one H100.", "r²SCAN single points at the full cutoff, on the fine mesh with a search for lower electronic states, and on the coarse mesh, in our DFT code, 6 runs (161 atoms): 36 to 50 s each on one H100.", "single points in PBEsol, RPBE, optB86b-vdW, in our DFT code (161 atoms): 119 s on one H100.", "a search for single sites' forms with the learned potential PET-OMat-S 1.0, which only proposes structures, 2 runs (161 to 162 atoms): 59 to 294 s each on 4 vCPUs (Intel Xeon).", "r²SCAN relaxations of one site, in our DFT code, 2 runs (161 to 162 atoms): 170 to 478 s each on 8 vCPUs (AMD EPYC)."]}